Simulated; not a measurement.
{"formula": "CrTa2O6", "space_group": "P-1", "property": "Bader charges", "method": {"name": "r²SCAN+U (U = 1 eV on Cr), with Bader's analysis of the density", "program": "our DFT code", "known_error": "In our tests on over 100 crystals, our DFT code's and VASP's mean charges of an element differed by 0.01 e in the median, and by about 0.3 e at most, in perchlorates, where our DFT code's match a calculation with all the electrons."}, "notes": ["Sites are numbered by element in the order of the structure's list, and are given only where an element's atoms differ by 0.05 e or more.", "A Bader charge is not an oxidation state: in a salt it's usually smaller, and in an alloy it also counts how the atoms share the space.", "Our own script averages the atoms' charges, and gives any maximum of the density on a bond between two like atoms of a non-metal or metalloid to those atoms.", "The values leave out spin–orbit coupling.", "The remaining notes are on the crystal's structure and ground state.", "In our tests on oxides, the gap in r²SCAN with a U missed measured ones by 0.5 eV on average, and was about as often too wide as too narrow.", "r²SCAN+U can choose the wrong magnetic order, or give one to a crystal that really has none."], "caution": "The crystal's structure or ground state is in some doubt; see the notes after the results.", "values": {"mean_charges_e": {"Cr": 1.63, "Ta": 3.02, "O": -1.28}, "charges_of_unlike_sites_e": {"Cr1": 1.62, "Cr2": 1.67, "Cr3": 1.61, "Cr4": 1.62}, "mean_basin_volumes_Å3": {"Cr": 9.4, "Ta": 9.1, "O": 12.8}}, "structure": {"cell": {"a": 4.75, "b": 9.509, "c": 10.359, "alpha": 116.9, "beta": 90.69, "gamma": 90.25}, "sites": [["Cr", "1a", 0, 0, 0], ["Cr", "1c", 0, 0.5, 0], ["Cr", "1f", 0.5, 0, 0.5], ["Cr", "1h", 0.5, 0.5, 0.5], ["Ta", "2i", -0.0024, 0.3409, 0.6704], ["Ta", "2i", 0.0045, 0.1622, 0.3349], ["Ta", "2i", 0.5009, 0.8304, 0.1673], ["Ta", "2i", 0.4956, 0.6736, 0.8333], ["O", "2i", 0.1892, 0.3461, 0.5016], ["O", "2i", 0.1904, 0.8423, 0.4974], ["O", "2i", 0.1928, 0.5214, 0.8286], ["O", "2i", 0.2009, 0.6815, 0.1714], ["O", "2i", 0.2082, 0.0163, 0.8149], ["O", "2i", 0.2125, 0.1842, 0.1772], ["O", "2i", 0.2797, 0.6986, 0.6831], ["O", "2i", 0.2925, 0.2053, 0.6851], ["O", "2i", 0.2973, 0.0086, 0.3281], ["O", "2i", 0.3024, 0.8492, 0.0013], ["O", "2i", 0.3084, 0.5087, 0.3248], ["O", "2i", 0.3192, 0.3404, 1.0004]], "relaxed_in": "r²SCAN+U (U = 1 eV on Cr)", "starting_structure": "a calculated one from the Materials Project"}, "ground_state": {"method": "r²SCAN+U", "program": "our DFT code", "energy_above_hull_meV_per_atom": 22, "magnetic_order": "ferrimagnetic"}, "notes_on_the_results": {"notes": ["The remaining notes are on the crystal's structure and ground state.", "The lowest calculated mixture of competing phases rests on the fitted energy of Cr, with which that metal's compounds are usually off by 0.1 eV for each of its atoms, and seldom by over 0.3. Alloys and other metal-rich compounds of Cr are left out in r²SCAN+U, and one of them might lower the mixture."]}, "run_times": {"this_property": ["Our DFT code, r²SCAN+U single point with Bader charges (36 atoms, 112 k-points, spin-polarised): 3.6 min on 16 vCPUs (Intel Xeon)."]}}